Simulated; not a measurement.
{"step": "CH3NHCCH2* → CH2CNHCH2* + H*", "face": "Ni(111)", "about": "Part of a network of reactions for the thermal atomic layer deposition of Ni on itself. The slab was cut from the crystal at rev-vdW-DF2's lattice (a = 3.497 Å), and is 6.1 Å thick, with its lowest 50% of atoms held. It's a magnet in rev-vdW-DF2, with up to 0.7 μB on an atom, and the learned potentials that proposed its structures take no spin. In rev-vdW-DF2's tests of this slab with Cl, CO and an adatom, a finer k-mesh than the energies' moved an energy of adsorption by up to 0.01 eV (0.8%), a wider cell (where the site was the same) by 0.007 eV (0.4%), and more held layers by 0.01 eV (0.6%), where the percentages are of those energies' mean size. r²SCAN+rVV10 makes the clean slab a stronger magnet than rev-vdW-DF2 does (0.81 μB an atom against 0.65), and can stand apart on it: counted from CH₄ and H₂, it puts a C atom 0.48 eV higher, against at most 0.13 on the pure metals without spin.", "method": "Plane-wave PAW DFT in our DFT code. rev-vdW-DF2 made the structures and vibrations, from starts that learned potentials proposed, and r²SCAN+rVV10, optB88-vdW and RPBE are single points on those structures. optB88-vdW is close kin to rev-vdW-DF2, so their agreement shows little, and RPBE has no dispersion, so it binds large fragments too weakly. A star marks what is adsorbed. Each fragment is alone in its cell on a clean face, where a film that grows is crowded and rough. Energies are electronic, with no zero-point energy unless they say so. The slab is Ni64, with its lowest 32 atoms held, in a cell of 0.85 nm² by 22.5 Å, with a dipole correction. Its k-mesh is 2×2 shifted for structures and 3×3 shifted for energies, which are extrapolated from a Gaussian smearing of 0.2 eV. Each energy had a search for lower electronic states. rev-vdW-DF2's also tested for a magnet, and the other methods have spin only where it found one. Wavenumbers are with the slab held still, so by the reduced mass the stretch of a bond to one of its atoms is too low, by up to about half where that atom is much the lighter. Reactants and products are each at their lowest found, and apart, from runs that aren't among those timed here. Atoms count as bonded within 1.22 times the sum of their covalent radii plus 0.1 Å, and hollows of different stacking aren't told apart.", "search": "The learned potential PET-MAD began 18 scans and 40 guesses with the bonds half made, and refined the lowest, which it also tried at 24 other places. Another learned potential climbed from 32 copies of the lowest tops. DFT tried 3 of the lowest paths, and a lower one may exist. Moves between sites and conformers are taken to be faster than the step. One calculator jumped between all these structures, which is the likely cause of any warning on its trajectory's energy.", "known_errors": ["Against 15 barriers of small molecules on Ru, Rh, Ir and NiAl, derived from measurements (three are those of functionals that match molecular beams, one of them RPBE), the mean absolute error was 0.41 eV (46% of the mean size) in rev-vdW-DF2, 0.50 (55%) in r²SCAN+rVV10, 0.35 (39%) in optB88-vdW and 0.16 (18%) in RPBE. On average rev-vdW-DF2 put the 7 from the gas 0.56 eV (77%) too low, the 5 splittings on the surface 0.29 eV (31%) too low and the 3 recombinations 0.28 eV (22%) too high. In rev-vdW-DF2, 29 differences between them of over 0.2 eV (0.87 on average) were 58% off, and 86% had the right sign. So rev-vdW-DF2 missed our pass mark (0.2 eV and 25%, with differences under 50% off and 85% right in sign). RPBE met it. Trends between faces are barely tested. No measured case had a halogen, a precursor or a large ligand, or was on Mo or a silicide.", "A random 162 steps were searched again on PET-MAD alone, about three times as hard and from another seed. In rev-vdW-DF2 its top was over 0.1 eV lower (about 14% of a typical barrier) in 24, and that much higher in 11. Only 10 of the lower ones were converged saddles that lead to the products, and those were at most 0.5 eV lower.", "As a test of the program alone, VASP made r²SCAN+rVV10 single points on the same structures for 1099 steps of smaller fragments without spin. Its barriers differed from our DFT code's by a mean 0.004 eV (0.6% of their mean size), and by at most 0.03."], "outcome": "The top is a saddle that was converged on DFT's forces, with a negative curvature along its mode. DFT relaxations from its two sides gave the structures before and after it. Those could stop at 0.05 eV/Å, so either may be a shelf and no true minimum.", "top_above_the_reactants_eV": {"rev-vdW-DF2": 0.84, "r²SCAN+rVV10": 0.86, "optB88-vdW": 0.95, "RPBE": 1.05, "range": "0.21 eV, 23% of their mean size (0.11 eV without RPBE)"}, "reaction_energy_eV": {"rev-vdW-DF2": 0.03, "r²SCAN+rVV10": 0.08, "optB88-vdW": 0.11, "RPBE": 0.28, "range": "0.25 eV, 200% of their mean size (0.08 eV without RPBE)", "signs": "too near zero to tell"}, "rates": {"about": "By transition-state theory, at kT/h over the highest in free energy of the top and the two sides, with no tunnelling, diffusion or count of equivalent paths. Where two fragments meet, a constant is per site, and is to be multiplied by both coverages. The adsorbate's atoms vibrate harmonically on a rigid slab, with imaginary modes and those under 50 cm⁻¹ raised to that, which understates the entropy of what is loosely bound.", "°C": [200, 300, 400], "forward": {"rev-vdW-DF2_zero_point_change_to_the_top_eV": -0.19, "rev-vdW-DF2_prefactor_over_the_top_at_300_°C_per_s": "3.5e+12", "log10_rate_constant_per_s": {"rev-vdW-DF2": [5.5, 6.8, 7.7], "r²SCAN+rVV10": [5.3, 6.6, 7.5], "optB88-vdW": [4.4, 5.9, 6.9], "RPBE": [3.2, 4.9, 6.1], "range": [2.3, 1.9, 1.6], "range_without_RPBE": [1.1, 0.9, 0.8]}}, "backward": {"rev-vdW-DF2_zero_point_change_to_the_top_eV": -0.03, "rev-vdW-DF2_prefactor_over_the_top_at_300_°C_per_s": "9.9e+12", "log10_rate_constant_per_s": {"rev-vdW-DF2": [4.6, 6.1, 7.2], "r²SCAN+rVV10": [4.8, 6.3, 7.4], "optB88-vdW": [4.3, 5.9, 7.0], "RPBE": [5.0, 6.4, 7.5], "range": [0.7, 0.5, 0.5], "range_without_RPBE": [0.5, 0.4, 0.4]}}}, "in_rev-vdW-DF2": {"apart": {"CH3NHCCH2*": "C to 1 Ni; C to 2 Ni; N to 1 Ni", "CH2CNHCH2*": "C to 1 Ni (×2); C to 3 Ni; N to 1 Ni", "H*": "H to 3 Ni"}, "along_the_path": {"before": {"eV_against_the_top_on_the_structures_mesh": -0.79, "parting_C7–H8_Å": 1.1, "bonded": "C to 1 Ni; C to 2 Ni; N to 1 Ni"}, "top": {"eV_against_the_top_on_the_structures_mesh": 0.0, "parting_C7–H8_Å": 1.49, "bonded": "C to 1 Ni (×2); C to 3 Ni; N to 1 Ni; H to 1 Ni"}, "after": {"eV_against_the_top_on_the_structures_mesh": -0.47, "parting_C7–H8_Å": 2.31, "bonded": "C to 1 Ni (×2); C to 2 Ni; N to 1 Ni; H to 3 Ni"}}, "at_the_top": {"bonds_to_the_slab_Å": {"C1–Ni(s)": [2.03], "C4–Ni(s)": [1.88, 2.12, 2.33], "N5–Ni(s)": [2.02], "C7–Ni(s)": [2.11], "H8–Ni(s)": [1.57]}, "own_bonds_Å": {"C1–C4": 1.42, "C4–N5": 1.44, "N5–C7": 1.45}, "bader_charge_e": -0.4, "bader_charges_e": {"C1": -0.14, "C4": 0.06, "N5": -1.03, "C7": 0.19}, "work_function_eV": {"clean": 5.33, "with_it": 4.09}, "d_band_centre_of_the_bonded_atoms_when_clean_eV": -1.46, "moment_of_the_cell_μB": {"clean": 41.45, "with_it": 40.12}, "largest_move_of_a_slab_atom_Å": 0.13, "wavenumbers_cm-1": "943i 125 163 183 271 297 360 383 484 492 578 629 680 762 839 873 1027 1059 1112 1185 1228 1374 1400 1417 1651 2955 2959 3024 3048 3302", "structure_Å": "C1 0.00 0.00 2.11; H2 -0.13 0.84 2.81; H3 0.90 -0.59 2.27; C4 -1.14 -0.63 1.55; N5 -2.43 -0.15 1.97; H6 -2.42 0.59 2.69; C7 -3.50 -1.11 2.12; H8 -4.66 -1.02 1.18; H9 -3.15 -2.11 2.40; H10 -4.22 -0.74 2.86; Ni(s) -0.01 0.45 0.13; Ni(s) -1.21 -1.78 0.07; Ni(s) -2.52 0.49 0.05; Ni(s) -3.75 -1.72 0.11"}}, "run_times": ["a search for a fragment's poses with the learned potential PET-MAD (74 atoms): 627 s on 16 vCPUs (Intel Xeon).", "a search for a step's saddles with the learned potential PET-MAD (74 atoms): 770 s on 16 vCPUs (AMD EPYC).", "rev-vdW-DF2 search for a saddle and its ends in our DFT code, with the learned potential PET-MAD choosing the steps (74 atoms): 1,820 s on 16 vCPUs (Intel Xeon).", "rev-vdW-DF2 relaxation of a slab in our DFT code (64 atoms): 78 s on 16 vCPUs (AMD EPYC).", "rev-vdW-DF2 single point on a slab in our DFT code, with a search for lower electronic states, 3 runs (64 to 74 atoms): 145 to 168 s each on 16 vCPUs (AMD EPYC, Intel Xeon).", "r²SCAN+rVV10 single point on a slab in our DFT code, with a search for lower electronic states, 2 runs (64 to 74 atoms): 476 to 550 s each on 16 vCPUs (AMD EPYC, Intel Xeon).", "optB88-vdW single point on a slab in our DFT code, with a search for lower electronic states, 2 runs (64 to 74 atoms): 158 to 164 s each on 16 vCPUs (AMD EPYC).", "RPBE single point on a slab in our DFT code, with a search for lower electronic states, 2 runs (64 to 74 atoms): 316 to 398 s each on 16 vCPUs (Intel Xeon).", "searches for saddles and their ends with a learned potential, and not DFT (74 atoms): 14 s on one shared H100.", "rev-vdW-DF2 force constants of an adsorbate by finite differences in our DFT code, 2 runs (74 atoms): 999 to 1,846 s each on 16 vCPUs (AMD EPYC, Intel Xeon)."]}